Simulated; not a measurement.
{"reaction": "InF2Cl → InFCl + F", "what": "Loss of F from chlorodifluoroindium as a radical, in the gas", "about": "Each species is calculated as one uncharged molecule in vacuum, in its lowest form found, whatever its form in a real solid, liquid or vapour. Molecules are chosen to fill series, and some have never been made.", "series": ["Loss of F from MF2Cl as a radical, in the gas", "Loss of X from InClX2 as a radical, in the gas", "Loss of F from InF2Z as a radical, in the gas", "Loss of F from InFₙCl₃₋ₙ as a radical, in the gas"], "method": {"program": "The DFT code, in Gaussian basis sets, with all electrons and scalar relativity (X2C).", "structures": "Shapes, conformers and spins were searched with the learned potential OrbMol-v2. The lowest few of each spin were then relaxed in PBE0-D3(BJ), which also gave the harmonic vibrations. That used x2c-TZVPPall on C and H, and the energies' basis on other atoms.", "energies": "Single points on those structures, each with a search for lower electronic states, in x2c-TZVPPall (quadruple zeta from K on) with added diffuse functions, and with no counterpoise correction. Open shells are unrestricted, and so is a singlet where that lowers it. Each species has the spin that is lowest in ωB97M-V, which is the main method. ωB97M(2) is a double hybrid.", "CCSD(T)": "On restricted Hartree–Fock orbitals, in x2c-TZVPPall, plus MP2's change on going to x2c-QZVPPall with added diffuse functions. Hf to Hg instead have cc-pwCVTZ-PP and cc-pwCVQZ-PP, with core potentials. The valence is correlated, with any shells just under it, and the rest is frozen. It isn't extrapolated to a complete basis.", "thermal_terms": "An ideal gas at 1 bar, of rigid rotors with PBE0-D3(BJ)'s unscaled harmonic vibrations. The entropy of modes under about 100 cm⁻¹ is damped by Grimme's formula. Only one conformer counts, so entropies and free energies of floppy molecules are rough. All the methods share these terms, and the spin–orbit shift.", "charges_and_bond_orders": "Intrinsic charges and spin populations come from the DFT code's own form of intrinsic atomic orbitals, and bond orders are Wiberg–Mayer indices in similar orbitals.", "spin_orbit_coupling": "Its shift is that of self-consistent two-component PBE0, in a triple-zeta basis with spin–orbit core potentials on heavy atoms. A light degenerate radical has its first-order lowering instead, and a free F, Cl or Br atom has its hydride's shift plus that lowering (an atom's from the DFT code's built-in PBE atom)."}, "check_against_measurements": "This reaction counts as unchecked, as the check had too few cases like it. On 36 measured main-group bond enthalpies (nearly all to H, halogens or alkyls, and none of them to Ga or In), ωB97M-V is off by a mean of 10 kJ/mol (3.1%), and passes the marks that were set beforehand.", "check_of_the_search": "Of 139 random reactions that were searched again, with 2.5 times the effort and other random starts, 0 of 263 species and 2 of 32 saddles came out over 4 kJ/mol lower. The largest fall in a barrier was 41 kJ/mol (13%). The reaction enthalpies moved by a mean of 0.1 kJ/mol (0.04%). That leaves out 1 whose repeat hadn't ended.", "products_less_reactants": {"enthalpy_at_298_K_kJ_per_mol": {"ωB97M-V": 433.4, "PBE0-D3(BJ)": 416.0, "r²SCAN-D4": 425.6, "ωB97M(2)": 432.6, "CCSD(T)": 431.1}, "agreement": "The 5 values agree on its sign. They span 17 kJ/mol, or 4% of ωB97M-V's.", "its_parts_kJ_per_mol": {"ωB97M-V electronic energy": 438.3, "spin–orbit shift": -1.7, "PBE0-D3(BJ) zero-point energy": -5.9, "heating to 298 K": 2.8}, "PBE0-D3(BJ)_entropy_at_298_K_J_per_mol_K": 139, "ωB97M-V_Gibbs_energy_at_1_bar_kJ_per_mol": {"298 K": 392, "500 K": 363, "700 K": 335}, "D3(BJ)_dispersion's_part_of_PBE0's_value_kJ_per_mol": 1.2}, "the_broken_bond_in_PBE0-D3(BJ)": {"ligand": "F", "distances_Å": {"In–F": 1.923}, "bond_order": 0.66, "relaxed_force_constant_N_per_m": 367, "ligand's_intrinsic_charge_e": -0.58, "ligand's_Bader_charge_e": -0.7, "electronic_energy_to_part_the_unrelaxed_fragments_kJ_per_mol": 424, "their_relaxation_afterwards_kJ_per_mol": {"the rest": -5, "the ligand": 0}}, "ceilings_on_the_rate": {"method": "A rough ceiling, as no path was searched: the equilibrium constant, times the rate at which the two products would rejoin if every collision of hard spheres 5 Å across did so, and at most kT/h. A barrier to rejoining, a change of spin or the need to line up makes the real rate lower, perhaps by powers of ten. It's the forward rate alone, in the high-pressure limit, so a small molecule at a reactor's pressure can be far slower, and a surface far faster. The rates aren't checked against measurements, and an error of 10 kJ/mol changes one 8-fold at 300 °C. The methods share their entropies, whose error can be tenfold too, and isn't in the spread.", "200 °C": {"log10_of_the_rate_per_s": {"ωB97M-V": -30.6, "PBE0-D3(BJ)": -28.6, "r²SCAN-D4": -29.7, "ωB97M(2)": -30.5, "CCSD(T)": -30.3}, "spread_across_methods_in_powers_of_ten": 1.9, "in_ωB97M-V": {"set_by": "the products' parting", "ΔH_kJ_per_mol": 434, "log10_of_the_prefactor_of_exp(−ΔH/RT)_per_s": 17.3}}, "300 °C": {"log10_of_the_rate_per_s": {"ωB97M-V": -22.2, "PBE0-D3(BJ)": -20.6, "r²SCAN-D4": -21.5, "ωB97M(2)": -22.2, "CCSD(T)": -22.0}, "spread_across_methods_in_powers_of_ten": 1.6, "in_ωB97M-V": {"set_by": "the products' parting", "ΔH_kJ_per_mol": 434, "log10_of_the_prefactor_of_exp(−ΔH/RT)_per_s": 17.3}}, "400 °C": {"log10_of_the_rate_per_s": {"ωB97M-V": -16.4, "PBE0-D3(BJ)": -15.0, "r²SCAN-D4": -15.8, "ωB97M(2)": -16.3, "CCSD(T)": -16.2}, "spread_across_methods_in_powers_of_ten": 1.4, "in_ωB97M-V": {"set_by": "the products' parting", "ΔH_kJ_per_mol": 434, "log10_of_the_prefactor_of_exp(−ΔH/RT)_per_s": 17.3}}}, "species": [{"species": "InF2Cl", "name": "chlorodifluoroindium", "formula": "ClF2In", "spin": "singlet", "starts_relaxed": {"by the learned potential": 16, "by DFT, until clearly higher": 3}, "in_PBE0-D3(BJ)": {"bonds_to_the_centre": [{"ligand": "F", "count": 2, "distances_Å": {"In–F": 1.923}, "bond_order": 0.66, "relaxed_force_constant_N_per_m": 367, "ligand's_intrinsic_charge_e": -0.58}, {"ligand": "Cl", "count": 1, "distances_Å": {"In–Cl": 2.278}, "bond_order": 0.98, "relaxed_force_constant_N_per_m": 244, "ligand's_intrinsic_charge_e": -0.33}], "angles_degrees": {"Cl–In–F": [123], "F–In–F": [115]}, "centre's_charge_e": {"intrinsic": 1.5, "Bader": 1.92}, "dipole_moment_D": 1.22, "highest_filled_level_eV": -9.91, "orbital_gap_eV": 6.7, "zero_point_energy_kJ_per_mol": 11.9, "entropy_at_298_K_J_per_mol_K": 327, "strongest_harmonic_infrared_bands_[cm⁻¹,km/mol]": [[130, 70], [388, 27], [615, 67], [625, 97]], "atoms_Å": "In 0.000 0.000 0.000; F 0.472 1.161 -1.459; F 1.398 -0.284 1.289; Cl -2.056 -0.963 0.187"}}, {"species": "InFCl", "name": "chlorofluoroindium", "formula": "ClFIn", "spin": "doublet", "⟨S²⟩_in_ωB97M-V": 0.755, "starts_relaxed": {"by the learned potential": 8, "by DFT, until clearly higher": 3}, "in_PBE0-D3(BJ)": {"bonds_to_the_centre": [{"ligand": "F", "count": 1, "distances_Å": {"In–F": 1.957}, "bond_order": 0.67, "relaxed_force_constant_N_per_m": 303, "ligand's_intrinsic_charge_e": -0.59}, {"ligand": "Cl", "count": 1, "distances_Å": {"In–Cl": 2.35}, "bond_order": 0.97, "relaxed_force_constant_N_per_m": 178, "ligand's_intrinsic_charge_e": -0.35}], "angles_degrees": {"Cl–In–F": [118]}, "centre's_charge_e": {"intrinsic": 0.94, "Bader": 1.26}, "centre's_intrinsic_spin_population": 0.71, "dipole_moment_D": 2.91, "highest_filled_level_eV": -7.36, "orbital_gap_eV": 2.81, "zero_point_energy_kJ_per_mol": 6.0, "entropy_at_298_K_J_per_mol_K": 307, "strongest_harmonic_infrared_bands_[cm⁻¹,km/mol]": [[104, 12], [334, 42], [563, 91]], "atoms_Å": "In 0.000 0.000 0.000; F -1.831 -0.488 0.490; Cl 1.185 -1.443 -1.428"}}, {"species": "F", "name": "fluorine atom", "formula": "F", "smiles": "[F]", "spin": "doublet", "⟨S²⟩_in_ωB97M-V": 0.752}], "run_times": ["search over shapes, conformers and spins, with the learned potential OrbMol-v2, 2 runs (3 to 4 atoms): 10 to 16 s each on 4 vCPUs (AMD EPYC).", "PBE0-D3(BJ) relaxations and vibrations, in the DFT code, 3 runs (1 to 4 atoms): 4 to 103 s each on 4 vCPUs (AMD EPYC).", "single points in four functionals, with PBE0's charges and bond orders, in the DFT code, 3 runs (1 to 4 atoms): 3 to 37 s each on 4 vCPUs (AMD EPYC).", "PBE0 single points without and with spin–orbit coupling, in the DFT code, 3 runs (2 to 4 atoms): 3 to 22 s each on 4 vCPUs (AMD EPYC).", "CCSD(T) in a triple-zeta basis, and MP2 in a quadruple-zeta one, in the DFT code, 2 runs (3 to 4 atoms): 18 to 19 s each on 8 vCPUs (AMD EPYC).", "CCSD(T) in a triple-zeta basis, and MP2 in a quadruple-zeta one, in the DFT code (1 atoms): 4 s on 4 vCPUs (AMD EPYC).", "PBE0-D3(BJ) single points of the two unrelaxed fragments, in the DFT code (3 atoms): 6 s on 4 vCPUs (AMD EPYC)."]}